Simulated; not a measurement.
{"formula": "Cs2SO4", "space_group": "Pnma", "property": "relaxed structure and ground state", "method": {"name": "HSEsol", "program": "dft", "in_general": "The crystal is relaxed with density functional theory in a plane-wave PAW code, using HSEsol, a hybrid of PBEsol with a quarter of exact exchange at short range, with spin. DFT starts from a learned potential's guess (PET-MAD or PET-OMat) where that lies near the starting structure, and from the starting structure too where the guess goes far. A few collinear magnetic orders are tried wherever a moment survives, and the relaxation keeps the starting symmetry unless such an order lowers it. All this is at 0 K, for perfectly ordered crystals, without zero-point energy, spin–orbit coupling, a Hubbard U or long-range dispersion forces. Here r²SCAN relaxes each crystal first and searches its magnetic orders. HSEsol then relaxes it again on a coarser k-mesh, and its energy is corrected to the usual mesh by the change that r²SCAN shows between the two. In HSE06, where we tested it, that leaves an error of about 2 meV per atom in an insulator, and up to 20 in a metal. Where both functionals give a crystal no moments and a gap of over 0.15 eV, and r²SCAN shows that the coarser mesh displaces its structure, that is corrected in the same way.", "caveats": ["HSEsol keeps HSE06's screening length, which HSE06's authors chose partly by its agreement with 13 solids' measured band gaps, and this crystal may have been among them."]}, "structure": {"cell": {"a": 8.199, "b": 6.188, "c": 10.861}, "sites": [["Cs", "4c", 0.0115, 0.25, 0.1986], ["Cs", "4c", 0.3272, 0.25, 0.9088], ["S", "4c", 0.2605, 0.25, 0.5824], ["O", "4c", 0.2041, 0.25, 0.4531], ["O", "4c", 0.4396, 0.25, 0.5874], ["O", "8d", 0.1967, 0.0553, 0.6445]], "relaxed_in": "HSEsol", "starting_structure": "a measured one from the Crystallography Open Database", "before_relaxation": {"space_group": "Pnma", "cell": {"a": 8.239, "b": 6.256, "c": 10.937}, "sites": [["Cs", "4c", 0.0112, 0.25, 0.2015], ["Cs", "4c", 0.323, 0.25, 0.9094], ["S", "4c", 0.2594, 0.25, 0.5827], ["O", "4c", 0.2023, 0.25, 0.4546], ["O", "4c", 0.4374, 0.25, 0.5867], ["O", "8d", 0.1961, 0.0576, 0.6446]]}}, "values": {"volume_Å3_per_atom": 19.68, "density_g_per_cm3": 4.36, "formation_energy_eV_per_atom": -2.022, "band_gap_eV": 7.07, "least_direct_gap_eV": 7.09, "magnetic_order": "none"}, "measured": ["Measured at an unlisted temperature: a = 8.239 Å, b = 6.256 Å and c = 10.937 Å (Weber et al., Journal of Physics: Condensed Matter 1, 8543, 1989; COD 1530987). The relaxed volume is 2.2% smaller. In the measured cell, the relaxed fractional coordinates put every atom within 0.04 Å of its measured place."], "notes_on_the_results": {"notes": ["Relaxed Cs₂SO₄: space group Pnma, 28 atoms in the primitive cell, 19.68 Å³ per atom, 4.36 g/cm³", "Neighbours: Cs1 has 9 O at 3.01 to 3.35 Å. Cs2 has 11 O at 3.14 to 3.61 Å [2 more O at 4.26 Å]. S has 4 O (1 at 1.47 and 3 at 1.48 Å). O1 has 1 S at 1.48 Å and 5 Cs at 3.01 to 3.44 Å. O2 has 1 S at 1.47 Å and 5 Cs at 3.16 to 3.61 Å. O3 has 1 S at 1.48 Å and 5 Cs at 3.06 to 3.31 Å. The shortest Cs–S distance is 3.55 Å.", "Formation energy: −2.022 eV per atom, from bcc Cs (space group Im-3m), orthorhombic S₈ (space group Fddd) and O₂ molecules.", "Magnetism: no moments.", "r²SCAN had relaxed the crystal to 20.29 Å³ per atom.", "Band gap (HSEsol): 7.07 eV, indirect, from a point near k = (0, 0.25, 0) to Γ. At their nearest, the two edges' k-points lie 0.25 Å⁻¹ apart. The least direct gap is 7.09 eV, at Γ. On this structure r²SCAN's gap is 6.24 eV, and its least direct gap is 6.25 eV. Here k is in the reciprocal axes of the conventional cell."]}, "run_times": {"this_calculation": ["r²SCAN single point, 2 runs (28 atoms): 11 s (8 k-points) and 94 s (24 k-points, spin-polarised) on 4 vCPUs (AMD EPYC).", "r²SCAN single point, 2 runs (28 atoms, 72 k-points): 6 to 9 s each on 16 vCPUs (AMD EPYC).", "r²SCAN relaxation (28 atoms, 24 k-points, 6 steps): 39 s on 16 vCPUs (AMD EPYC).", "HSEsol relaxation (28 atoms, 8 k-points, 5 steps): 3.4 min on 16 vCPUs (AMD EPYC).", "r²SCAN single point with band energies, 2 runs (28 atoms, 24 k-points): 7 s (bands at 11 k-points) and 10 s (bands at 43 k-points) on 16 vCPUs (AMD EPYC).", "HSEsol single point with band energies (28 atoms, 12 k-points, bands at 1 k-point): 58 s on 16 vCPUs (AMD EPYC).", "Together these used 96 vCPU-minutes."]}}